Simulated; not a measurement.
{"formula": "Nb12SnSb3", "space_group": "Pmmm", "property": "Mössbauer parameters", "of": {"nucleus": "119Sn"}, "method": {"name": "r²SCAN", "program": "dft", "known_error": "In our tests its isomer shifts missed 27 measured ones by 0.12 mm/s on average, and its splittings were typically a quarter off, and too large for tin(II)."}, "notes": ["The parameters are for atoms at rest. Velocities are for the γ ray of 23.87 keV. The splitting has the sign of eQVzz, for the excited level's tabulated quadrupole moment Q of −132 mb (Stone, IAEA, INDC(NDS)-0833, 2021).", "The isomer shift is against CaSnO₃ or SnO₂, from the density at the nucleus by a straight line that is fitted to the measured shifts of 27 sites. How well it ranks similar crystals hasn't been tested.", "Spin–orbit coupling is left out, which can move the gradients at and beside Sn and Sb. In our tests it moved some heavy elements' by next to nothing, and Bi's in Bi₂Se₃ by over half."], "structure": {"cell": {"a": 5.287, "b": 5.287, "c": 10.575}, "sites": [["Nb", "2m", 0, 0.2478, 0], ["Nb", "2n", 0, 0.2491, 0.5], ["Nb", "2s", 0.5, 0, 0.1259], ["Nb", "2s", 0.5, 0, 0.3746], ["Nb", "4x", 0.2487, 0.5, 0.2512], ["Sn", "1f", 0.5, 0.5, 0], ["Sb", "1h", 0.5, 0.5, 0.5], ["Sb", "2q", 0, 0, 0.2497]], "relaxed_in": "r²SCAN", "starting_structure": "a guess, made by putting other elements into another crystal's structure, and relaxing or resizing it with learned potentials"}, "values": {"sites": {"Sn": {"isomer_shift_mm_per_s": 1.38, "quadrupole_splitting_mm_per_s": -0.06, "Vzz_1e21_V_per_m2": 0.68, "asymmetry": 0.51, "Vzz_axis": "along c"}}}, "ground_state": {"method": "r²SCAN", "program": "dft", "energy_above_hull_meV_per_atom": 0, "magnetic_order": "none"}, "notes_on_the_results": {"notes": ["By Löwdin's projections, Sn's valence shell holds 1.18 s and 3.03 p electrons, of which the p orbital along the axis of Vzz holds 1.01 electrons, and the two across it 1.01 each on average. These counts move charge from anions to cations, so they compare only between sites with like neighbours, and to about 0.03 electron. In our tests an imbalance of under 0.2 electron followed the gradient poorly. In a few test crystals an s electron was worth about +3.6 mm/s of shift, and a p electron −0.4."]}, "run_times": {"this_property": ["r²SCAN single point with electric field gradients, 2 runs (16 atoms): 13 s (294 k-points) and 24 s (648 k-points) on 16 vCPUs (AMD EPYC).", "r²SCAN single point (16 atoms, 294 k-points): 20 s on 16 vCPUs (AMD EPYC).", "Together these used 15 vCPU-minutes."]}}